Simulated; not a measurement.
{"formula": "AgSnO(AsO4)", "space_group": "C2/c", "property": "core-level binding energy in X-ray photoemission", "of": {"line": "Ag 3d5/2"}, "method": {"name": "HSE06 without the valence electrons' spin–orbit coupling, with a core electron taken out of one atom in a supercell of 96 atoms, and the valence electrons relaxed (ΔSCF)", "program": "dft", "known_error": "In our tests without moments, this calculation in HSE06 put 15 measured lines of elements past Ti too low by 0.4 to 2.8 eV, so only differences between one element's crystals should be set against measurements."}, "notes": ["The hole leaves the supercell charged. The DFT code adds 0.47 eV for its periodic images, with the electrons' permittivity of 3.8 to 4.0 that it gives in r²SCAN.", "Counted from the valence band's top, an energy tells as much of that top as of the atom's charge, and a spectrum that is counted from the Fermi level would lie higher.", "The energies are the calculation's own, with no measured line to set their scale. In the supercell, the DFT code's search for a lower state of the electrons was off. Satellites, vibrations and surfaces are left out.", "The remaining notes are on the crystal's structure and ground state.", "r²SCAN puts Cu's and Ag's filled d levels too high, so such a compound's gap is typically 0.8 to 1.5 eV too narrow, and can close."], "structure": {"cell": {"a": 6.998, "b": 9.05, "c": 7.32, "beta": 114.95}, "sites": [["Ag", "4e", 0, 0.3321, 0.25], ["Sn", "4a", 0, 0, 0], ["As", "4e", 0, 0.6819, 0.25], ["O", "4e", 0, 0.0788, 0.25], ["O", "8f", 0.1032, 0.2114, 0.6235], ["O", "8f", 0.1838, 0.4315, 0.9159]], "relaxed_in": "r²SCAN", "starting_structure": "a calculated one from the Alexandria database"}, "values": {"binding_energy_from_the_valence_band_top_eV": 363.82, "counted_from": "the valence band's top"}, "ground_state": {"method": "r²SCAN", "program": "dft", "energy_above_hull_meV_per_atom": 2, "magnetic_order": "none"}, "notes_on_the_results": {"notes": ["The same calculation in plain r²SCAN gives 366.88 eV. Part of that difference is the core's own, and alike in all of the element's crystals."]}, "run_times": {"this_property": ["HSE06 single point (16 atoms, 84 k-points): 34 s on 16 vCPUs (AMD EPYC).", "r²SCAN DFPT permittivity and Born charges with their ground state (16 atoms, 180 k-points, further k-points of its own for the field's response): 78 s on 16 vCPUs (AMD EPYC).", "pydefect, image-charge correction: 2 s on 4 vCPUs (AMD EPYC).", "HSE06 ΔSCF core-level binding energy from a ground state and a spin-polarised core-hole run (96 atoms, 12 k-points): 64 min on 32 vCPUs (Intel Xeon).", "r²SCAN single point (16 atoms, 72 k-points): 24 s on 4 vCPUs (AMD EPYC).", "r²SCAN ΔSCF core-level binding energy from a ground state and a spin-polarised core-hole run (96 atoms, 12 k-points): 6.0 min on 16 vCPUs (Intel Xeon).", "Together these used 36 vCPU-hours."]}}